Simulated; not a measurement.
{"fragment": "cyclo[C(CH2CH3)CH2CH2CHCH]", "formula": "C7H11", "face": "Ir(211)", "about": "Part of a network of reactions for the thermal atomic layer deposition of Ir on itself. The slab was cut from the crystal at rev-vdW-DF2's lattice (a = 3.859 Å), and is 8.5 Å thick, with its lowest 50% of atoms held. It has (111) terraces three atoms wide, between (100) steps. In rev-vdW-DF2's tests of this slab with Cl, CO and an adatom, a finer k-mesh than the energies' moved an energy of adsorption by up to 0.008 eV (0.4%), a wider cell (where the site was the same) by 0.009 eV (0.5%), and more held layers by 0.02 eV (1.2%), where the percentages are of those energies' mean size.", "method": "Plane-wave PAW DFT. rev-vdW-DF2 made the structures and vibrations, from starts that learned potentials proposed, and r²SCAN+rVV10, optB88-vdW and RPBE are single points on those structures. optB88-vdW is close kin to rev-vdW-DF2, so their agreement shows little, and RPBE has no dispersion, so it binds large fragments too weakly. A star marks what is adsorbed. Each fragment is alone in its cell on a clean face, where a film that grows is crowded and rough. Energies are electronic, with no zero-point energy unless they say so. The slab is Ir72, with its lowest 36 atoms held, in a cell of 1.09 nm² by 27.5 Å, with a dipole correction. Its k-mesh is 2×2 shifted for structures and 3×3 shifted for energies, which are extrapolated from a Gaussian smearing of 0.2 eV. Each energy had a search for lower electronic states. rev-vdW-DF2's also tested for a magnet, and the other methods have spin only where it found one. Free molecules and solids were relaxed in rev-vdW-DF2 too, in cells and meshes of their own, and each method has one cutoff for them and the slab. Atoms count as bonded within 1.22 times the sum of their covalent radii plus 0.1 Å, and hollows of different stacking aren't told apart. Wavenumbers are with the slab held still, so by the reduced mass the stretch of a bond to one of its atoms is too low, by up to about half where that atom is much the lighter.", "search": "The learned potential PET-MAD relaxed 112 starts, which were made by docking it at random sites. It then tried 96 changes to the lowest. Another learned potential relaxed 144 more starts. DFT relaxed 5 of the proposed structures.", "known_errors": ["Against 9 binding energies of H, O and small molecules on Ru, Rh and Ir, derived from measurements, the mean absolute error was 0.33 eV (29% of the mean size) in rev-vdW-DF2, 0.49 (43%) in r²SCAN+rVV10, 0.33 (29%) in optB88-vdW and 0.29 (25%) in RPBE. In rev-vdW-DF2, all of them were too strong. RPBE's error is mostly that of NH₃ and two alkanes, which it binds too weakly or not at all. In rev-vdW-DF2, 7 differences between them of over 0.2 eV (0.61 on average) were 25% off, and 100% had the right sign. So rev-vdW-DF2 missed our pass mark (0.2 eV and 25%, with differences under 50% off and 85% right in sign). Trends between faces are barely tested. No measured case had a halogen, a precursor or a large ligand, or was on Mo or a compound.", "A random 75 early fragments were searched again, about three times as hard and from another seed. In rev-vdW-DF2 that found a state over 0.1 eV lower (3% of a mean formation energy) in 6 of them, by at most 0.8 eV. The larger ones among them had had about 50 to 65 starts on PET-MAD, where later ones have 112."], "first_starts_that_became_something_else_on_PET-MAD": {"cyclo[C(CH2CH3)CCHCH2CH2]* + H*": 12, "cyclo[C(CH2CH3)CH2CH2CCH]* + H*": 3}, "formation_energy_eV": {"reaction": "7 CH4(g) → cyclo[C(CH2CH3)CH2CH2CHCH]* + 8.5 H2(g)", "rev-vdW-DF2": 3.64, "r²SCAN+rVV10": 4.06, "optB88-vdW": 3.67, "RPBE": 6.06, "range": "2.42 eV, 56% of their mean size (0.42 eV without RPBE)", "signs": "agree"}, "in_rev-vdW-DF2": {"bonded": "C to 1 Ir (×3)", "bonds_to_the_slab_Å": {"C8–Ir(s)": [2.12], "C9–Ir(s)": [2.24], "C11–Ir(s)": [2.16]}, "own_bonds_Å": {"C1–C5": 1.52, "C5–C8": 1.53, "C8–C9": 1.49, "C9–C11": 1.43, "C11–C13": 1.53, "C8–C16": 1.55, "C13–C16": 1.55}, "bader_charge_e": -0.03, "bader_charges_e": {"C1": 0.02, "C5": 0.05, "C8": -0.09, "C9": -0.11, "C11": -0.1, "C13": 0.04, "C16": 0.03}, "work_function_eV": {"clean": 5.53, "with_it": 4.54}, "d_band_centre_of_the_bonded_atoms_when_clean_eV": -1.9, "largest_move_of_a_slab_atom_Å": 0.09, "wavenumbers_cm-1": "44 64 82 116 172 191 213 223 293 346 389 438 538 599 708 730 774 804 815 879 910 922 956 975 1010 1031 1058 1093 1131 1142 1183 1225 1236 1254 1288 1301 1319 1346 1360 1406 1416 1420 1430 2557 2865 2888 2922 2944 2964 2974 2994 3027 3053 3066", "poses_and_their_eV_above_it_on_the_structures_mesh": [["C to 1 Ir (×3)", 0.0], ["C to 1 Ir (×2); C to 2 Ir", 0.01], ["C to 1 Ir (×3)", 0.1]], "structure_Å": "C1 0.00 0.00 2.81; H2 -0.63 -0.64 3.45; H3 -0.55 0.14 1.83; H4 0.05 1.01 3.25; C5 1.38 -0.58 2.58; H6 1.96 0.07 1.90; H7 1.93 -0.58 3.54; C8 1.42 -2.01 2.05; C9 2.78 -2.58 1.87; H10 3.65 -1.93 1.81; C11 2.83 -3.97 2.23; H12 3.74 -4.41 2.63; C13 1.47 -4.39 2.80; H14 1.59 -4.88 3.78; H15 0.96 -5.12 2.15; C16 0.68 -3.06 2.92; H17 -0.39 -3.17 2.67; H18 0.72 -2.71 3.97; Ir(s) 0.76 -2.23 0.05; Ir(s) 2.94 -3.91 0.08"}, "run_times": ["a search for a fragment's poses with the learned potential PET-MAD (90 atoms): 1,413 s on 16 vCPUs (Intel Xeon).", "relaxations with a learned potential, and not DFT (90 atoms): 34 s on one shared H100.", "rev-vdW-DF2 relaxation of a slab, 6 runs (72 to 90 atoms): 37 to 1,375 s each on 16 vCPUs (AMD EPYC, Intel Xeon).", "rev-vdW-DF2 single point on a slab, with a search for lower electronic states, 4 runs (72 to 90 atoms): 43 to 1,056 s each on 16 vCPUs (AMD EPYC, Intel Xeon).", "r²SCAN+rVV10 single point on a slab, with a search for lower electronic states, 2 runs (72 to 90 atoms): 278 to 302 s each on 16 vCPUs (AMD EPYC).", "optB88-vdW single point on a slab, with a search for lower electronic states, 2 runs (72 to 90 atoms): 69 to 76 s each on 16 vCPUs (AMD EPYC).", "RPBE single point on a slab, with a search for lower electronic states, 2 runs (72 to 90 atoms): 53 to 77 s each on 16 vCPUs (AMD EPYC, Intel Xeon).", "rev-vdW-DF2 force constants of an adsorbate by finite differences in the DFT code, 3 runs (90 atoms): 607 to 2,115 s each on 16 vCPUs (AMD EPYC, Intel Xeon)."]}